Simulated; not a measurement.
{"formula": "MnZn2", "space_group": "I4_1/amd", "property": "electric field gradients and quadrupole couplings", "method": {"name": "r²SCAN", "program": "dft", "known_error": "In our tests on 74 crystals, none a known magnet or with a U, 83 quadrupole couplings lay typically 10% from the measured ones, but small ones can be far off, and in four salts with nearly degenerate d orbitals Fe's Mössbauer splittings were mostly 1.6 to 3 times too large."}, "notes": ["The gradients are for atoms at rest. Vzz is the tensor's principal value of largest size. A coupling is the size of eQVzz/h, for the isotope's tabulated quadrupole moment Q (Stone, IAEA, INDC(NDS)-0833, 2021). A site's number counts its element's sites in the structure's order.", "The gradients are those of the magnetic state, whose order, uneven filling of the orbitals or slight distortion can give a site a gradient or an asymmetry that the structure's symmetry forbids. Where it makes a site's atoms differ, the largest is given. An NQR line leaves out the hyperfine field of that order, which would split it.", "The remaining notes are on the crystal's structure and ground state.", "r²SCAN can give a metal moments that are too large, or that the real one lacks, and can choose the wrong order.", "r²SCAN's large moments on Mn made several metals' volumes over 5% too large in our tests."], "caution": "Some of these results are doubtful; see the notes after them.", "structure": {"origin_choice": 2, "cell": {"a": 3.845, "c": 22.577}, "sites": [["Mn", "8e", 0, 0.25, 0.2939], ["Zn", "8e", 0, 0.25, 0.126], ["Zn", "8e", 0, 0.25, 0.7903]], "relaxed_in": "r²SCAN", "starting_structure": "a calculated one from the Alexandria database"}, "values": {"sites": {"Mn": {"Vzz_1e21_V_per_m2": 1.39, "asymmetry": 0.16, "Vzz_axis": "at right angles to c", "isotope": "55Mn", "quadrupole_coupling_size_MHz": 11.1, "highest_NQR_line_MHz": 3.32}, "Zn1": {"Vzz_1e21_V_per_m2": 2.64, "asymmetry": 0.16, "isotope": "67Zn", "quadrupole_coupling_size_MHz": 7.8, "highest_NQR_line_MHz": 2.33}, "Zn2": {"Vzz_1e21_V_per_m2": 3.28, "asymmetry": 0.97, "isotope": "67Zn", "quadrupole_coupling_size_MHz": 9.67, "highest_NQR_line_MHz": 2.57}}}, "ground_state": {"method": "r²SCAN", "program": "dft", "energy_above_hull_meV_per_atom": 20, "magnetic_order": "antiferromagnetic"}, "notes_on_the_results": {"notes": ["At Mn, a coarser mesh of k-points changes the gradient by 8%.", "By Löwdin's projections, Mn's d orbitals hold 5.86 electrons, and dxy + dx²−y² − (dxz + dyz)/2 − dz² is +0.01, with z along the axis of Vzz. These counts move charge from anions to cations, so they compare only between sites with like neighbours, and to about 0.03 electron. A positive imbalance makes Vzz more positive, but uneven p orbitals, which aren't counted, often outweigh it.", "At Zn1 and Zn2, a coarser mesh of k-points may change the gradient by up to a quarter, or by 0.04 × 10²¹ V/m² where it is small.", "Where the asymmetry is near 1, Vzz's sign and axis say little.", "The remaining notes are on the crystal's structure and ground state.", "Another structure of this formula, one built by analogy with a form of MnBe₂, in space group P6_3/mmc, lies 20 meV per atom below the crystal."]}, "run_times": {"this_property": ["r²SCAN single point with electric field gradients, 2 runs (12 atoms, spin-polarised): 47 s (675 k-points) and 57 s (1,152 k-points) on 16 vCPUs (AMD EPYC).", "r²SCAN single point (12 atoms, 800 k-points, spin-polarised): 56 s on 16 vCPUs (AMD EPYC).", "Together these used 43 vCPU-minutes."]}}